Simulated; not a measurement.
{"formula": "Ca3SiO5", "space_group": "R3m", "property": "electronic permittivity and Born charges", "method": {"name": "HSE06 perturbation theory, with the ions held, on the structure from r²SCAN", "program": "dft", "known_error": "In our tests of HSE06 on 19 crystals without moments, the electronic permittivity was typically 2% from the measured one, and at worst 35% too low."}, "notes": ["The indices and the reflectance, at normal incidence, hold well below the gap and above the vibrations, and the polarisability is by Clausius and Mossotti's relation. A single permittivity is a mean over directions, and the single index and the reflectance follow from the mean electronic permittivity. The principal indices are listed lowest first, and the birefringence is their spread.", "Tensors have x along a and y in the plane of a and b, and a Born tensor is that of the atom at its site's listed position, with a row for each direction of the field. An element's sites are numbered in the structure's order.", "The structure's stability wasn't tested in HSE06.", "The remaining notes are on the crystal's structure and ground state.", "The gap in r²SCAN is typically 20 to 30% too narrow, by our tests."], "structure": {"cell": {"a": 7.028, "c": 25.458}, "sites": [["Ca", "9b", 0.158, 0.842, 0], ["Ca", "9b", 0.1745, 0.8255, 0.5463], ["Ca", "9b", 0.1749, 0.8251, 0.7792], ["Si", "3a", 0, 0, 0.2274], ["Si", "3a", 0, 0, 0.4492], ["Si", "3a", 0, 0, 0.6608], ["O", "3a", 0, 0, 0.0657], ["O", "3a", 0, 0, 0.291], ["O", "3a", 0, 0, 0.3862], ["O", "3a", 0, 0, 0.5955], ["O", "3a", 0, 0, 0.8141], ["O", "3a", 0, 0, 0.9413], ["O", "9b", 0.1256, 0.8744, 0.6833], ["O", "9b", 0.2061, 0.7939, 0.8748], ["O", "9b", 0.2084, 0.7916, 0.1393]], "relaxed_in": "r²SCAN", "starting_structure": "a calculated one from the Materials Project"}, "values": {"electronic_permittivity": 2.94, "refractive_index": 1.71, "principal_refractive_indices": [1.707, 1.718, 1.718], "birefringence": 0.011, "reflectance_below_the_gap": 0.069, "electronic_polarisability_Å3_per_formula_unit": 11.3, "electronic_permittivity_tensor": [[2.95, 0, 0], [0, 2.95, 0], [0, 0, 2.91]], "born_charges_e": [{"site": "Ca1", "mean": 2.35, "tensor": [[2.5, -0.17, -0.01], [-0.17, 2.31, 0], [-0.01, 0.01, 2.24]]}, {"site": "Ca2", "mean": 2.35, "tensor": [[2.41, 0.03, 0.1], [0.03, 2.44, -0.06], [0.07, -0.04, 2.2]]}, {"site": "Ca3", "mean": 2.32, "tensor": [[2.34, -0.07, -0.24], [-0.07, 2.25, 0.14], [-0.19, 0.11, 2.38]]}, {"site": "Si1", "mean": 3.04, "tensor": [[3.14, 0, 0], [0, 3.14, 0], [0, 0, 2.84]]}, {"site": "Si2", "mean": 2.8, "tensor": [[2.8, 0, 0], [0, 2.8, 0], [0, 0, 2.79]]}, {"site": "Si3", "mean": 3.04, "tensor": [[3.05, 0, 0], [0, 3.05, 0], [0, 0, 3.02]]}, {"site": "O1", "mean": -2.26, "tensor": [[-2.22, 0, 0], [0, -2.22, 0], [0, 0, -2.32]]}, {"site": "O2", "mean": -1.93, "tensor": [[-1.71, 0, 0], [0, -1.71, 0], [0, 0, -2.37]]}, {"site": "O3", "mean": -1.88, "tensor": [[-1.63, 0, 0], [0, -1.63, 0], [0, 0, -2.38]]}, {"site": "O4", "mean": -1.97, "tensor": [[-1.68, 0, 0], [0, -1.68, 0], [0, 0, -2.56]]}, {"site": "O5", "mean": -2.24, "tensor": [[-2.33, 0, 0], [0, -2.33, 0], [0, 0, -2.05]]}, {"site": "O6", "mean": -2.18, "tensor": [[-2.08, 0, 0], [0, -2.08, 0], [0, 0, -2.38]]}, {"site": "O7", "mean": -1.95, "tensor": [[-2.29, 0.41, -0.23], [0.41, -1.82, 0.13], [-0.24, 0.14, -1.72]]}, {"site": "O8", "mean": -1.98, "tensor": [[-2.36, 0.42, -0.18], [0.42, -1.88, 0.1], [-0.24, 0.14, -1.7]]}, {"site": "O9", "mean": -1.9, "tensor": [[-2.19, 0.24, 0.11], [0.24, -1.91, -0.06], [0.11, -0.06, -1.6]]}]}, "measured": ["Measured: refractive index 1.722 (hexagonal, at 589 nm, in the basal plane).", "Measured: refractive index 1.716 (hexagonal, at 589 nm, along c).", "Measured: refractive index 1.718 (hatrurite, at 589 nm, along c).", "Measured: size of the birefringence 0.006 (hatrurite, at 589 nm, approximate value, natural mineral)."], "ground_state": {"method": "r²SCAN", "program": "dft", "energy_above_hull_meV_per_atom": 60, "magnetic_order": "none"}, "notes_on_the_results": {"notes": ["The remaining notes are on the crystal's structure and ground state.", "Another structure of this formula, one from the Materials Project in space group P-1, lies 44 meV per atom below the crystal."]}, "run_times": {"this_property": ["HSE06 single point (27 atoms, 2×2×2 k-mesh): 33 s on 16 vCPUs (Intel Xeon).", "HSE06 DFPT permittivity and Born charges with their ground state (27 atoms, 2×2×2 k-mesh): 3.2 min on 16 vCPUs (Intel Xeon).", "Together these used 61 vCPU-minutes."]}}